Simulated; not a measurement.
{"formula": "Li2HPO3·H2O", "space_group": "P2_1/c", "property": "point defect", "of": {"defect": "interstitial Cu"}, "method": {"name": "r²SCAN+rVV10 supercell at one k-point, searched from several starting structures in PBEsol, corrected for its size, and set against HSE06's band edges", "program": "VASP 6.6.1, with our DFT code for the band edges and the permittivity, and pydefect 0.10.1 for the correction"}, "notes": ["Charges from +3 to −3 were calculated, in a supercell of 160 atoms whose images lie 10.0 Å apart. There, at one mean-value k-point, away from Γ, VASP relaxed 14 defect structures with PBEsol, and then, with r²SCAN+rVV10, the best at each charge that the defect held. A relaxation stops, often at its first step in the second functional, once it is predicted to gain under 4 meV more in the first or 8 meV in the second, and that gain is counted. One that runs out of steps may have up to 50 meV left. The size correction (after Kumagai and Oba) uses a static permittivity of 4.0 to 5.9 by axis.", "The remaining notes are on the crystal's structure and ground state.", "The gap in r²SCAN+rVV10 is typically 20 to 30% too narrow, by our tests."], "caution": "Some of these results are doubtful; see the notes after them.", "values": {"stable_charges": null, "transition_levels": null, "formation_energy_with_fermi_level_at_valence_band_top_eV": null, "formation_energy_with_fermi_level_in_mid_gap_eV": null}, "structure": {"cell": {"a": 4.985, "b": 8.975, "c": 16.646, "beta": 93.41}, "sites": [["Li", "4e", 0.1771, 0.1478, 0.0468], ["Li", "4e", 0.1887, 0.6796, 0.6114], ["Li", "4e", 0.3047, 0.6686, 0.9461], ["Li", "4e", 0.3069, 0.1569, 0.4399], ["H", "4e", 0.0755, 0.7358, 0.2511], ["H", "4e", 0.2271, 0.0111, 0.8078], ["H", "4e", 0.2271, 0.0632, 0.288], ["H", "4e", 0.3062, 0.0225, 0.6818], ["H", "4e", 0.2884, 0.0802, 0.1984], ["H", "4e", 0.3886, 0.7341, 0.2426], ["P", "4e", 0.2002, 0.0113, 0.602], ["P", "4e", 0.3023, 0.0019, 0.8905], ["O", "4e", 0.1054, 0.5066, 0.8952], ["O", "4e", 0.18, 0.6394, 0.4222], ["O", "4e", 0.185, 0.1425, 0.9276], ["O", "4e", 0.2238, 0.7112, 0.7281], ["O", "4e", 0.2623, 0.1378, 0.2473], ["O", "4e", 0.3021, 0.1481, 0.5581], ["O", "4e", 0.3106, 0.6331, 0.0671], ["O", "4e", 0.3907, 0.0002, 0.1028]], "relaxed_in": "r²SCAN+rVV10", "starting_structure": "a calculated one from the Materials Project"}, "ground_state": {"method": "r²SCAN+rVV10", "program": "our DFT code", "energy_above_hull_meV_per_atom": 18, "magnetic_order": "none"}, "notes_on_the_results": {"notes": ["The band edges are HSE06's, by our DFT code, 7.9 eV apart. Aligned by the mean electrostatic potential, HSE06's valence-band top lies 0.72 eV below r²SCAN+rVV10's, and its conduction-band bottom 0.39 eV above r²SCAN+rVV10's, whose gap is 6.81 eV with the supercell's settings. Unless it is said below, a deep level stays put while those edges move, so its depth changes by that edge's shift.", "The defect's levels aren't settled, since at a charge of +3, −1 and −3 a run didn't finish or didn't settle.", "The study goes on without counting those runs of the defect, so none of the numbers below is settled. That leaves no calculated state at a charge of +3, though one there may be stable. It may lie far lower, so any formation energy below may be far too high, and any charge beyond those that were calculated is a guess. As the Fermi level rises through the gap, the defect's charge goes from +2 to +1, then 0, then −1, then −2, then −3. (+2/+1) lies 1.15 eV above the valence-band top and 6.77 eV below the conduction-band bottom. (+1/0) lies 5.05 eV above the valence-band top and 2.86 eV below the conduction-band bottom. (0/−1) lies 5.45 eV above the valence-band top and 2.47 eV below the conduction-band bottom. (−1/−2) lies 7.08 eV above the valence-band top and 0.83 eV below the conduction-band bottom. (−2/−3) lies 7.85 eV above the valence-band top and 0.07 eV below the conduction-band bottom.", "At a charge of +1, it has 2 O at 1.86 Å, and one Li atom has moved 1.6 Å away from it. At a charge of 0, with one unpaired electron and 49% of the atoms' spin on one Cu, it has 3 H at 1.90 to 2.19 Å and 1 O at 2.00 Å, and one H atom has moved 1.1 Å off its site. At a charge of +2, with one unpaired electron and 69% of the atoms' spin on one Cu, it has 3 O at 1.85 to 1.95 Å, and one Li atom has moved 2.0 Å away from it. At a charge of −1, it has 5 H at 1.90 to 2.56 Å, 1 O at 2.21 Å and 1 Li at 2.58 Å, and one H atom has moved 1.3 Å away from it. At a charge of −2, with one unpaired electron and 38% of the atoms' spin on one Cu, it has 1 H at 1.52 Å, and 3 H atoms have moved 0.9 to 1.2 Å off their sites.", "Formation energy, not settled: 2.51 eV with the Fermi level in mid-gap (−2.60 eV at the valence-band top and 0.24 eV at the conduction-band bottom), under the conditions of growth that favour the defect most, with a chemical potential, counted from the element at 0 K, of 0.00 eV for Cu, in equilibrium with elemental Cu. Where the energy is below zero, the defect would form until it had moved the Fermi level.", "At a charge of 0 the defect can capture a hole from the valence-band top, which frees 5.05 eV. Its luminescence isn't settled, since its levels aren't, so these numbers are only for information. The atoms then rearrange, by 38.2 amu^½ Å in mass-weighted distance, and give 1.83 eV to phonons, so the emission peaks at 3.22 eV. Of that relaxation, 0.32 eV is the correction for the cell's size, mostly for the ions' polarisation beyond it. The motion and its forces are only those within the cell. An atom moves by 1.5 Å or more, so that distance is too long if a like site lies nearer. By the forces that set off that motion, the phonons' mean energy is 83 meV, and so the Huang–Rhys factor is 22. That makes the band 0.92 eV wide at half its height in the cold, and 0.96 eV at 300 K. The two states' parabolas cross 1.4 eV up, which is the classical barrier to capture without light. Any error in HSE06's gap passes into these energies.", "At a charge of +3, −1 and −3 at least one starting structure didn't settle, or rearranged the whole cell, and is left out. Where Cu has a partly filled d or f shell, its levels are less sure, since r²SCAN misplaces such a shell. That near the conduction-band bottom, and at so high a charge, (−2/−3) may not lie in the gap at all, given the error of the correction for the cell's size.", "Each charge's spin was chosen at a k-point that splits degenerate levels, and in PBEsol unless another came close there, so a higher one may be the true one. Only its likeliest places were calculated, so a lower one may have been missed. At a charge of +2 it has pushed one Li so far that it may have taken that atom's site, and left that atom as the interstitial. The two may then cost less apart. Only the nearest neighbours are listed, so longer bonds may be left out."], "on_the_method": {"known_error": "This sort of defect wasn't checked systematically, but donors' levels deeper than 0.1 eV were 0.4 eV from measured ones on average, and anion vacancies' 0.6 eV; formation energies were 0.5 eV off for Schottky and Frenkel pairs, nearly all in halides, and a like calculation of neutral oxygen vacancies was 0.8 eV off."}}, "run_times": {"this_property": ["Our DFT code, r²SCAN single point, 2 runs (80 atoms): 9 s (16 k-points) and 26 s (60 k-points) on 16 vCPUs (AMD EPYC).", "Our DFT code, r²SCAN single point with band energies, 3 runs (80 atoms): from 11 s (16 k-points, bands at 5 k-points) to 33 s (16 k-points, bands at 44 k-points) on 16 vCPUs (AMD EPYC), summing to 57 s.", "Our DFT code, HSE06 single point with band energies (80 atoms, 8 k-points, bands at 2 k-points): 3.5 min on 32 vCPUs (AMD EPYC).", "Our DFT code, r²SCAN DFPT Γ-point phonons, permittivity and Born charges with their ground state (80 atoms, 16 k-points, further k-points of its own for the field's response): 4.7 min on 16 vCPUs (AMD EPYC).", "pydefect, finite-size charge corrections, 17 runs: 2 to 5 s each on 4 vCPUs, summing to 45 s.", "Its runs, timed or not, include those on the perfect crystal, and any on an element, but not those behind its hull of competing phases."]}}